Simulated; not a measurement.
{"material": "amorphous SiO₂/largely crystalline HfO₂ with an oxide layer of Bi, at 10.9×10¹⁴ cations/cm²", "family": "thinner and thicker dipole layers between amorphous silica and largely crystalline hafnia", "design": {"dopant": "Bi", "codopant": null, "share": 50, "cations": 12}, "added_cations_1e14_per_cm2": {"Bi": 10.88}, "method": "Learned potentials made this structure. NEP89 quenched the two films, and PET-MAD relaxed them, and then, with every mass set to 25 u, melted the middle of the stack at 5000 K, held it at 3200 K for 4.5 ps, cooled it to 1400 K in 9 ps and then to 100 K, and relaxed it. r²SCAN at 500 eV (PAW, Γ point, dipole correction) then relaxed it for up to 12 steps, towards 0.12 eV/Å. Atoms tagged 0 stayed where the potentials put them, and those tagged 2 moved as one body. The undoped stacks' and crystalline oxides' values were calculated beforehand in the DFT code, with the same PAW files. A threshold shift is the vacuum step of a blank, which is the same stack with a layer of HfO₂, less this stack's. The blank's layer has as many cations as this one. What HSE06 adds to the blank is taken from a blank with eight. No cell was tested for whether bonds still join the silica to the hafnia.", "check_against_measurements": "At this dose the method failed its check. With La, Al and Y, mean shifts from the blank were 0.37 V off, where predicting no shift gives 0.29, though the three came out in the measured order. From the stack with no layer, which wasn't the check's zero, they were 0.20 V off. The measured values were interpolated or scaled from other doses, and the other elements and quantities are unchecked at this one. No measured shift was compared for Bi.", "limits": "There is no silicon channel, gate metal or fixed charge, and the layer was put at the interface by hand. The potentials have no explicit long-range electrostatics. PET-MAD's energies favour large dipoles more than r²SCAN's do, so it probably exaggerates differences between layers. The slab's free faces can set its gap. The melt's height is fixed by an assumed volume for each oxide, which the added thickness mostly repeats.", "note": "This is one small glass. Its step scatters from glass to glass by 0.6 to 1.2 V, depending on the layer, so only the mean of many is a prediction. A state's shares are as the DFT code divides it among the atoms, and another division would give other shares.", "zero_of_the_shifts": "The blank only adds HfO₂ to HfO₂, which should shift nothing, yet its vacuum step lies 0.41 ± 0.05 V from that of the stack with no layer, for an unknown cause. So the zero of these shifts is unsure by about that much, and those from the blank were mostly more negative than the measured ones.", "threshold_shift_of_all_cells_V": {"mean": -0.987, "standard_error": 0.062, "cells": 127, "mean_from_the_stack_with_no_layer": -0.577}, "r2SCAN": {"vacuum_step_hafnia_less_silica_eV": -1.648, "slab_gap_eV": 3.275, "highest_filled_state_shares": {"O": 0.8, "Si": 0.03, "Hf": 0.01, "Bi": 0.16}, "lowest_empty_state_shares": {"O": 0.43, "Si": 0.01, "Hf": 0.03, "Bi": 0.53}, "threshold_shift_V": -0.899, "largest_force_left_eV_per_angstrom": 0.093, "dopants": {"Bi": {"effective_coordination_number": 3.52, "oxygen_bond_angstrom": 2.172, "share_of_its_oxygens_on_Si": 0.53, "share_of_its_oxygens_on_Hf": 0.47}}, "Si_O_Si_bridges": 38, "oxygens_on_one_Si": 19, "O_O_bonds": 0}, "structure_from_the_learned_potentials": {"cell_angstrom": [10.5, 10.5, 31.0], "elements": "O O Si O O O O Si Si O O Si O O O Si O O Si Si Si O O Si O O O Si O O Si Si O O O O O Si Si O O O Si Si O O Si O O Si O O O O O O O O O Si O Si Si O O O O Si Si O O Si Hf O O O Hf Hf O O O Hf O Hf O Hf Hf O O Hf Hf O O O O Hf O O O O Hf Hf O Hf Hf O O O O O O O O O Hf Hf Hf Hf O O O O O Hf O O Hf O O O O Hf O O O Hf Hf O O O Hf O O O Bi Bi O Bi O O O O O O Bi O O O Bi Bi Bi Bi Bi O O O O O O Bi Bi O Bi O", "tags": "100010111010110001101101111100110011101101010001000101011110010100001000112212121111212222222122211212122112112211121222122111111112122211221221111111111111111111111111111111", "positions_angstrom": [[8.506, 7.453, 11.522], [0.514, 7.755, 7.907], [7.578, 5.099, 5.945], [5.448, 2.96, 7.299], [10.481, 10.191, 11.037], [6.96, 9.418, 5.728], [9.708, 0.418, 13.449], [9.624, 6.325, 11.129], [2.627, 0.539, 9.309], [1.35, 4.02, 5.361], [3.173, 8.498, 12.318], [0.034, 3.964, 6.345], [1.268, 1.354, 9.496], [4.629, 0.136, 12.823], [3.249, 5.728, 5.591], [6.077, 6.374, 8.199], [7.47, 6.648, 5.371], [9.76, 6.201, 9.522], [10.255, 0.986, 9.989], [3.808, 7.034, 6.355], [6.46, 3.908, 17.763], [7.135, 5.189, 18.514], [5.039, 7.69, 5.526], [8.347, 1.135, 14.013], [3.556, 5.647, 11.435], [7.123, 0.984, 12.909], [6.104, 2.527, 9.813], [7.429, 7.497, 12.732], [6.71, 7.757, 7.632], [0.316, 5.029, 7.537], [6.278, 1.043, 9.483], [3.213, 10.081, 12.187], [4.504, 6.445, 7.729], [2.979, 3.756, 7.432], [9.156, 4.941, 11.843], [3.298, 0.069, 10.673], [8.714, 6.267, 16.406], [4.164, 3.02, 8.256], [8.405, 7.706, 15.711], [1.141, 0.468, 16.271], [4.05, 3.232, 5.108], [2.027, 5.996, 9.208], [5.555, 2.891, 5.693], [0.329, 10.087, 12.651], [9.461, 0.794, 8.539], [3.743, 1.508, 8.665], [9.966, 0.881, 7.009], [6.228, 10.435, 10.632], [0.534, 10.145, 6.697], [2.902, 4.169, 5.841], [2.411, 9.718, 8.436], [6.156, 6.226, 9.787], [6.595, 4.036, 5.181], [2.225, 6.038, 16.584], [0.008, 2.388, 6.733], [7.845, 0.479, 15.393], [6.625, 8.914, 12.74], [9.556, 2.156, 10.802], [9.499, 8.769, 16.237], [0.559, 6.25, 8.548], [9.084, 4.483, 5.779], [6.159, 10.376, 12.269], [1.488, 8.949, 7.351], [3.989, 4.035, 9.575], [8.576, 0.774, 6.199], [6.12, 1.372, 5.518], [6.996, 5.216, 7.48], [7.029, 0.372, 6.454], [2.692, 4.914, 10.238], [2.605, 8.134, 6.465], [6.599, 0.377, 8.078], [6.583, 7.89, 6.008], [4.946, 9.221, 19.202], [6.874, 3.851, 21.134], [6.476, 5.531, 25.884], [1.557, 0.283, 24.078], [1.749, 3.62, 21.453], [2.668, 9.03, 24.36], [0.098, 2.454, 21.885], [9.334, 3.781, 23.879], [5.392, 6.087, 21.727], [10.139, 7.099, 21.849], [8.325, 7.452, 14.111], [8.968, 3.867, 21.714], [4.033, 2.033, 25.848], [1.46, 9.248, 20.262], [0.081, 0.279, 25.465], [4.087, 0.283, 23.884], [9.282, 2.032, 25.839], [2.671, 2.032, 24.369], [7.918, 5.53, 24.356], [9.28, 5.535, 25.835], [6.477, 9.026, 25.884], [2.757, 1.942, 22.211], [1.224, 2.031, 25.892], [5.332, 0.277, 25.469], [4.084, 3.78, 23.885], [0.013, 9.158, 21.8], [5.497, 0.414, 20.225], [6.803, 3.778, 24.077], [3.583, 7.227, 21.608], [5.331, 7.278, 25.462], [0.82, 8.776, 18.45], [5.332, 3.779, 25.47], [7.919, 2.03, 24.362], [3.78, 3.851, 20.432], [2.887, 5.311, 22.278], [1.554, 3.781, 24.078], [10.28, 3.974, 17.229], [7.88, 8.9, 22.298], [9.331, 7.279, 23.873], [6.804, 0.279, 24.074], [8.214, 5.785, 22.254], [1.57, 3.93, 10.789], [5.033, 4.076, 21.946], [0.079, 3.78, 25.467], [4.115, 0.338, 21.762], [2.668, 5.532, 24.362], [1.223, 5.533, 25.886], [9.335, 0.284, 23.877], [2.425, 2.917, 16.898], [4.082, 7.278, 23.878], [6.476, 2.027, 25.888], [9.723, 0.55, 21.737], [5.38, 2.01, 22.014], [9.125, 3.376, 19.719], [6.855, 1.852, 20.525], [3.202, 10.224, 19.936], [8.161, 1.942, 22.231], [0.172, 5.059, 21.574], [2.8, 9.131, 22.244], [0.079, 7.28, 25.459], [0.518, 0.534, 20.168], [1.55, 7.281, 24.067], [4.034, 9.028, 25.834], [7.918, 9.029, 24.354], [1.198, 4.428, 15.912], [6.452, 10.233, 17.963], [6.802, 7.28, 24.067], [1.225, 9.027, 25.884], [6.947, 7.448, 21.383], [9.283, 9.031, 25.83], [4.032, 5.533, 25.84], [1.508, 7.279, 20.966], [0.084, 3.38, 12.244], [2.657, 1.509, 15.294], [8.353, 0.418, 20.17], [1.109, 8.861, 16.401], [10.39, 5.037, 14.574], [0.647, 6.71, 11.531], [7.179, 3.655, 16.35], [0.514, 8.674, 13.394], [4.19, 8.831, 17.313], [3.809, 7.366, 19.528], [8.314, 9.265, 18.724], [6.663, 8.093, 19.446], [8.752, 2.691, 14.042], [1.684, 3.074, 14.443], [10.464, 2.13, 18.539], [8.224, 4.665, 14.701], [6.011, 10.028, 15.958], [4.084, 6.596, 17.497], [1.899, 7.044, 13.076], [1.872, 0.3, 12.861], [6.932, 8.173, 16.214], [1.578, 3.14, 19.485], [6.386, 6.28, 12.757], [4.818, 4.213, 17.648], [6.42, 2.569, 18.697], [9.188, 5.499, 18.467], [3.704, 2.627, 18.658], [8.911, 7.327, 20.307], [5.622, 4.894, 11.26], [5.126, 8.684, 21.412]]}, "structure_after_r2SCAN": {"cell_angstrom": [10.5, 10.5, 31.0], "elements": "O O Si O O O O Si Si O O Si O O O Si O O Si Si Si O O Si O O O Si O O Si Si O O O O O Si Si O O O Si Si O O Si O O Si O O O O O O O O O Si O Si Si O O O O Si Si O O Si Hf O O O Hf Hf O O O Hf O Hf O Hf Hf O O Hf Hf O O O O Hf O O O O Hf Hf O Hf Hf O O O O O O O O O Hf Hf Hf Hf O O O O O Hf O O Hf O O O O Hf O O O Hf Hf O O O Hf O O O Bi Bi O Bi O O O O O O Bi O O O Bi Bi Bi Bi Bi O O O O O O Bi Bi O Bi O", "tags": "100010111010110001101101111100110011101101010001000101011110010100001000112212121111212222222122211212122112112211121222122111111112122211221221111111111111111111111111111111", "positions_angstrom": [[8.543, 7.506, 11.492], [0.514, 7.755, 7.907], [7.578, 5.099, 5.945], [5.448, 2.96, 7.299], [10.519, 10.224, 11.044], [6.96, 9.418, 5.728], [9.814, 0.524, 13.441], [9.667, 6.374, 11.135], [2.648, 0.528, 9.316], [1.35, 4.02, 5.361], [3.298, 8.569, 12.485], [0.034, 3.964, 6.345], [1.293, 1.356, 9.5], [4.716, 0.266, 12.784], [3.249, 5.728, 5.591], [6.077, 6.374, 8.199], [7.47, 6.648, 5.371], [9.776, 6.192, 9.534], [10.278, 1.002, 9.982], [3.808, 7.034, 6.355], [6.352, 4.072, 17.584], [6.988, 5.376, 18.326], [5.039, 7.69, 5.526], [8.464, 1.238, 14.022], [3.571, 5.699, 11.413], [7.215, 1.071, 12.947], [6.192, 2.572, 9.809], [7.467, 7.578, 12.7], [6.71, 7.757, 7.632], [0.316, 5.029, 7.537], [6.39, 1.093, 9.479], [3.304, 10.136, 12.206], [4.504, 6.445, 7.729], [2.979, 3.756, 7.432], [9.22, 4.994, 11.877], [3.337, 0.014, 10.658], [8.621, 6.362, 16.349], [4.164, 3.02, 8.256], [8.394, 7.822, 15.666], [1.098, 0.608, 16.096], [4.05, 3.232, 5.108], [2.038, 6.006, 9.19], [5.555, 2.891, 5.693], [0.412, 10.155, 12.65], [9.461, 0.794, 8.539], [3.743, 1.508, 8.665], [9.966, 0.881, 7.009], [6.38, 10.507, 10.646], [0.534, 10.145, 6.697], [2.902, 4.169, 5.841], [2.411, 9.718, 8.436], [6.171, 6.233, 9.788], [6.595, 4.036, 5.181], [2.291, 6.237, 16.529], [0.008, 2.388, 6.733], [7.976, 0.587, 15.409], [6.684, 9.002, 12.745], [9.59, 2.19, 10.786], [9.526, 8.82, 16.226], [0.559, 6.25, 8.548], [9.084, 4.483, 5.779], [6.254, 10.475, 12.275], [1.488, 8.949, 7.351], [4.016, 4.043, 9.574], [8.576, 0.774, 6.199], [6.12, 1.372, 5.518], [6.996, 5.216, 7.48], [7.029, 0.372, 6.454], [2.724, 4.94, 10.218], [2.605, 8.134, 6.465], [6.599, 0.377, 8.078], [6.583, 7.89, 6.008], [4.965, 9.502, 19.117], [6.887, 4.155, 21.038], [6.478, 5.85, 25.808], [1.559, 0.602, 24.002], [1.736, 3.938, 21.4], [2.67, 9.348, 24.284], [0.097, 2.774, 21.847], [9.336, 4.1, 23.804], [5.39, 6.38, 21.685], [10.138, 7.417, 21.767], [8.376, 7.54, 14.069], [8.965, 4.169, 21.638], [4.036, 2.352, 25.773], [1.472, 9.567, 20.215], [0.084, 0.598, 25.39], [4.089, 0.602, 23.808], [9.285, 2.351, 25.764], [2.673, 2.351, 24.293], [7.92, 5.849, 24.281], [9.283, 5.854, 25.76], [6.48, 9.344, 25.809], [2.778, 2.265, 22.135], [1.227, 2.35, 25.817], [5.335, 0.596, 25.394], [4.087, 4.098, 23.809], [0.017, 9.468, 21.75], [5.551, 0.668, 20.172], [6.806, 4.097, 24.002], [3.58, 7.518, 21.532], [5.333, 7.596, 25.387], [0.804, 9.107, 18.408], [5.334, 4.098, 25.394], [7.922, 2.348, 24.286], [3.801, 4.173, 20.344], [2.864, 5.628, 22.206], [1.556, 4.1, 24.003], [10.244, 4.244, 17.204], [7.88, 9.223, 22.226], [9.334, 7.598, 23.797], [6.806, 0.598, 23.999], [8.216, 6.103, 22.172], [1.611, 3.954, 10.785], [5.053, 4.368, 21.866], [0.081, 4.099, 25.392], [4.15, 0.637, 21.684], [2.67, 5.851, 24.287], [1.226, 5.852, 25.811], [9.338, 0.603, 23.802], [2.214, 3.0, 16.952], [4.084, 7.597, 23.803], [6.479, 2.346, 25.813], [9.728, 0.855, 21.68], [5.402, 2.315, 21.917], [9.052, 3.54, 19.651], [6.886, 2.143, 20.426], [3.23, 10.518, 19.852], [8.16, 2.243, 22.158], [0.148, 5.364, 21.45], [2.805, 9.448, 22.162], [0.081, 7.599, 25.384], [0.548, 0.861, 20.137], [1.553, 7.6, 23.992], [4.036, 9.347, 25.759], [7.92, 9.348, 24.279], [1.229, 4.636, 15.908], [6.454, 10.452, 17.876], [6.804, 7.598, 23.992], [1.228, 9.346, 25.809], [6.929, 7.766, 21.342], [9.285, 9.35, 25.754], [4.035, 5.852, 25.764], [1.51, 7.592, 20.89], [0.134, 3.404, 12.219], [2.664, 1.7, 15.287], [8.371, 0.675, 20.104], [1.129, 9.02, 16.358], [10.436, 5.238, 14.566], [0.687, 6.801, 11.507], [7.093, 3.773, 16.195], [0.589, 8.749, 13.408], [4.182, 9.059, 17.227], [3.849, 7.631, 19.459], [8.35, 9.506, 18.683], [6.662, 8.346, 19.382], [8.874, 2.792, 14.067], [1.833, 3.346, 14.409], [10.505, 2.379, 18.471], [8.271, 4.795, 14.604], [6.074, 10.232, 15.862], [4.16, 6.842, 17.434], [1.927, 7.09, 13.075], [1.95, 0.376, 12.837], [6.927, 8.348, 16.121], [1.549, 3.455, 19.459], [6.432, 6.353, 12.737], [4.711, 4.351, 17.434], [6.324, 2.792, 18.603], [9.05, 5.676, 18.393], [3.664, 2.869, 18.642], [8.918, 7.682, 20.23], [5.632, 4.939, 11.277], [5.127, 8.973, 21.354]]}, "run_times": ["melt and quench of 2 cells with the learned potential PET-MAD, 64 runs (174 atoms): 2,103 to 5,799 s each on 4 vCPUs (AMD EPYC, Intel Xeon).", "r²SCAN relaxation, 127 runs (174 atoms): 125 to 728 s each on 16 vCPUs (AMD EPYC, Intel Xeon).", "HSE06 single point, 4 runs (174 atoms): 515 to 901 s each on 16 vCPUs (AMD EPYC)."]}